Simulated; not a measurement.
{"formula": "BaAg2GeTe3S", "space_group": "P1", "property": "second-order optical susceptibility", "method": {"name": "r²SCAN perturbation theory to third order, for the electrons at low frequency with the ions held, on the structure from r²SCAN+rVV10", "program": "The DFT code, with our own scripts for the figures over directions", "known_error": "The error of these figures isn't known, since our tests against measurement counted no such run."}, "notes": ["The response has local fields but no excitons, and keeps r²SCAN's own gap, which is about 0.3 eV on its k-mesh, though a mesh can miss the band edges.", "The values leave out spin–orbit coupling.", "The remaining notes are on the crystal's structure and ground state.", "r²SCAN+rVV10 puts Cu's and Ag's filled d levels too high, so such a compound's gap is typically 0.6 to 1.1 eV too narrow, and can close."], "caution": "Some of these results are doubtful; see the notes after them.", "structure": {"cell": {"a": 6.524, "b": 7.013, "c": 6.829, "alpha": 114.2, "beta": 114.47, "gamma": 98.97}, "sites": [["Ag", "1a", 0, 0, 0], ["Ag", "1a", 0.2542, 0.241, 0.8432], ["Ba", "1a", 0.2477, 0.6668, 0.5414], ["Ge", "1a", 0.6744, 0.2162, 0.5119], ["Te", "1a", 0.6694, 0.2011, 0.1248], ["Te", "1a", 0.7518, 0.8579, 0.4951], ["Te", "1a", 1.0478, 0.5688, 0.9251], ["S", "1a", 0.3159, 0.2054, 0.4721]], "relaxed_in": "r²SCAN+rVV10", "starting_structure": "a calculated one from the Open Quantum Materials Database"}, "values": {"powder_d_pm_per_V": null, "largest_d_with_pump_and_harmonic_polarised_alike_pm_per_V": null}, "ground_state": {"method": "r²SCAN+rVV10", "program": "dft", "energy_above_hull_meV_per_atom": 49, "magnetic_order": "none"}, "notes_on_the_results": {"notes": ["This run failed a check, so its figures are only in these notes, as calculated, and aren't given as values. In r²SCAN+rVV10 the gap is only 0.23 eV, under our limit of 0.3 eV, below which a response of third order may be far off. In r²SCAN+rVV10 the least direct gap is only 0.23 eV, under our limit of 0.7 eV, below which a response of third order depends strongly on the gap, and may not be converged.", "d = χ⁽²⁾/2 in pm/V, with x along a and y in the plane of a and b: d₂₂ = −1218, d₃₃ = −942, d₃₁ = −570, d₂₃ = −513, d₁₁ = −340, d₁₆ = −336, d₃₂ = −335, d₁₃ = −159, d₁₄ = −46.9, d₁₂ = −8.69, and symmetry gives the rest.", "Kurtz and Perry's root mean square over orientations, as for a powder, is 1043 pm/V. With the pump and its harmonic polarised alike, d reaches 1726 pm/V, at θ = 46° from z and φ = 64° from x.", "The electrons' refractive index at low frequency is 2.836 for light polarised at θ = 61° from z and φ = −153° from x; 2.983 at θ = 53° from z and φ = 93° from x; 3.111 at θ = 51° from z and φ = −36° from x (x lies along a, and z is normal to a and b). Miller's ratio, the powder's d over the cube of the mean susceptibility of 7.87, is 2.138 pm/V. The run bounds its own numerical error at 5.51 pm/V in an entry of d.", "The remaining notes are on the crystal's structure and ground state.", "The crystal's relaxation moved far from the starting structure."]}, "run_times": {"this_property": ["r²SCAN DFPT Raman tensors and χ⁽²⁾ with their ground state (8 atoms, 4×4×4 k-mesh, 7×7×7 k-mesh for the density and further k-points of its own for the field's response): 18 min on 16 vCPUs (Intel Xeon)."]}}